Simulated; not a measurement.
{"formula": "LiB13C2", "space_group": "Imma", "property": "band gap", "method": {"name": "HSE06, without phonons or spin–orbit coupling, but for the values that name the coupling", "program": "dft", "known_error": "In our tests on 150 semiconductors to which it gave 1 to 4 eV, HSE06 missed the measured gap by 0.3 eV on average, and was up to about 1 eV too narrow in ionic ones."}, "notes": ["HSE06's band edges were sought on its k-mesh, at points where the ground state's bands lie at or near their edges, and where its own levels pointed to a narrower gap. So a place that symmetry doesn't fix is usually taken from those bands, and is only rough.", "Coordinates of k are in the reciprocal axes of the conventional cell."], "values": {"band_gap_eV": 3.39, "gap_type": "indirect", "valence_top_at": "zone-boundary point k = (0, 1, 0)", "conduction_bottom_at": "near k = (0.22, 0, 0)", "least_direct_gap_eV": 3.71, "least_direct_gap_at": "zone-boundary point k = (0.5, 0, 0.5)", "band_gap_with_spin_orbit_eV": 3.39}, "structure": {"cell": {"a": 5.664, "b": 10.81, "c": 8.028}, "sites": [["Li", "4e", 0, 0.25, 0.1962], ["B", "4e", 0, 0.25, 0.8641], ["B", "8h", 0, 0.0738, 0.6772], ["B", "8h", 0, 0.1667, 0.4878], ["B", "16j", 0.1604, 0.0689, 0.3408], ["B", "16j", 0.2469, 0.0717, 0.9485], ["C", "8h", 0, 0.1193, 0.8704]], "relaxed_in": "r²SCAN", "starting_structure": "a calculated one from the Materials Project"}, "ground_state": {"method": "r²SCAN", "program": "dft", "energy_above_hull_meV_per_atom": 0, "band_gap_eV": 2.8, "magnetic_order": "none"}, "notes_on_the_results": {"notes": ["Spin–orbit coupling doesn't change the gap in r²SCAN on this structure, and so is taken not to change HSE06's."]}, "run_times": {"this_property": ["HSE06 single point with band energies (32 atoms, 45 k-points, bands at 5 k-points): 23 s on 16 vCPUs (AMD EPYC).", "r²SCAN+SOC single point with band energies (32 atoms, 45 k-points, with a search for the band edges over many further k-points): 16 s on 16 vCPUs (AMD EPYC).", "Together these used 10 vCPU-minutes.", "Of these, the runs added for a study of the band edges with spin–orbit coupling (methods run: r²SCAN+SOC) used 4.3 vCPU-minutes.", "A calculation may also rest on runs that weren't added for it."]}}